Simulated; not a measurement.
{"formula": "SrMgPdSi2", "space_group": "I-4m2", "property": "electric field gradients and quadrupole couplings", "method": {"name": "r²SCAN", "program": "our DFT code", "known_error": "In our tests on 74 crystals, 83 quadrupole couplings of various elements lay typically 10% from the measured ones, and within 25% four times in five, though small ones can be far off."}, "notes": ["The gradients are for atoms at rest. Vzz is the tensor's principal value of largest size. A coupling is the size of eQVzz/h, for the isotope's tabulated quadrupole moment Q (Stone, IAEA, INDC(NDS)-0833, 2021).", "The gradient at Pd is what is left of large parts that cancel. In our repeats of gradients over 0.3 × 10²¹ V/m² that passed our other checks, our DFT code's and VASP's sizes differed by over a quarter at 3 of 36 sites of Pd and 12 of 55 of Pt."], "caution": "Some of these results are doubtful; see the notes after them.", "structure": {"cell": {"a": 4.267, "c": 10.861}, "sites": [["Sr", "2a", 0, 0, 0], ["Mg", "2c", 0, 0.5, 0.25], ["Pd", "2d", 0, 0.5, 0.75], ["Si", "4e", 0, 0, 0.3906]], "relaxed_in": "r²SCAN", "starting_structure": "a calculated one from the Open Quantum Materials Database"}, "values": {"sites": {"Sr": {"Vzz_1e21_V_per_m2": 2.03, "asymmetry": 0.0, "isotope": "87Sr", "quadrupole_coupling_size_MHz": 14.9, "highest_NQR_line_MHz": 2.49}, "Mg": {"Vzz_1e21_V_per_m2": -0.34, "asymmetry": 0.0, "Vzz_axis": "along c", "isotope": "25Mg", "quadrupole_coupling_size_MHz": 1.64, "highest_NQR_line_MHz": 0.493}, "Pd": {"Vzz_1e21_V_per_m2": -1.27, "asymmetry": 0.0, "isotope": "105Pd", "quadrupole_coupling_size_MHz": 20.2, "highest_NQR_line_MHz": 6.06}, "Si": {"Vzz_1e21_V_per_m2": -2.35, "asymmetry": 0.43}}}, "ground_state": {"method": "r²SCAN", "program": "our DFT code", "energy_above_hull_meV_per_atom": 36, "magnetic_order": "none"}, "notes_on_the_results": {"notes": ["At Sr, Pd and Si, a coarser mesh of k-points may change the gradient by up to a quarter, or by 0.04 × 10²¹ V/m² where it is small."]}, "run_times": {"this_property": ["Our DFT code, r²SCAN single point with electric field gradients, 2 runs (5 atoms): 20 s (1,944 k-points) and 34 s (4,000 k-points) on 4 vCPUs (AMD EPYC)."]}}